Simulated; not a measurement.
{"formula": "CsYIn2Br6", "space_group": "R3", "property": "Bader charges", "method": {"name": "r²SCAN+rVV10, with Bader's analysis of the density", "program": "our DFT code", "known_error": "In our tests on over 100 crystals, our DFT code's and VASP's mean charges of an element differed by 0.01 e in the median, and by about 0.3 e at most, in perchlorates, where our DFT code's match a calculation with all the electrons."}, "notes": ["A Bader charge is not an oxidation state: in a salt it's usually smaller, and in an alloy it also counts how the atoms share the space.", "Our own script averages the atoms' charges, and gives any maximum of the density on a bond between two like atoms of a non-metal or metalloid to those atoms.", "The remaining notes are on the crystal's structure and ground state.", "The gap of a halide in r²SCAN+rVV10 is typically 25 to 35% too narrow, by our tests."], "caution": "The crystal's structure or ground state is in some doubt; see the notes after the results.", "structure": {"cell": {"a": 8.333, "c": 18.937}, "sites": [["Cs", "3a", 0, 0, 0], ["Y", "3a", 0, 0, 0.4621], ["In", "3a", 0, 0, 0.2437], ["In", "3a", 0, 0, 0.7707], ["Br", "9b", 0.0475, 0.3047, 0.539], ["Br", "9b", 0.0419, 0.7654, 0.3648]], "relaxed_in": "r²SCAN+rVV10", "starting_structure": "a calculated one from the Alexandria database"}, "values": {"mean_charges_e": {"Cs": 0.85, "Y": 2.09, "In": 0.74, "Br": -0.74}, "mean_basin_volumes_Å3": {"Cs": 40.1, "Y": 15.1, "In": 34.5, "Br": 41.6}}, "ground_state": {"method": "r²SCAN+rVV10", "program": "our DFT code", "energy_above_hull_meV_per_atom": 72, "magnetic_order": "none"}, "notes_on_the_results": {"notes": ["The remaining notes are on the crystal's structure and ground state.", "The crystal's relaxation moved far from the starting structure."]}, "run_times": {"this_property": ["Our DFT code, r²SCAN+rVV10 single point with Bader charges (10 atoms, 5×5×5 k-mesh): 44 s on 4 vCPUs (Intel Xeon)."]}}